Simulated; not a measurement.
{"material": "amorphous SiO₂/largely crystalline HfO₂ with an oxide layer of 75% Ba and 25% Ca", "family": "dipole layers between amorphous silica and largely crystalline hafnia", "design": {"dopant": "Ca", "codopant": "Ba", "share": 75}, "added_cations_1e14_per_cm2": {"Ba": 5.44, "Ca": 1.81}, "method": "Learned potentials made this structure. NEP89 quenched the two films, and PET-MAD relaxed them, and then, with every mass set to 25 u, melted the middle of the stack at 5000 K, held it at 3200 K for 4.5 ps, cooled it to 1400 K in 9 ps and then to 100 K, and relaxed it. r²SCAN at 500 eV (PAW, Γ point, dipole correction) then relaxed it for up to 12 steps, towards 0.12 eV/Å. Atoms tagged 0 stayed where the potentials put them, and those tagged 2 moved as one body. The undoped stacks' and crystalline oxides' values were calculated beforehand in the DFT code, with the same PAW files. A threshold shift is the vacuum step of a blank, which is the same stack with a layer of HfO₂, less this stack's.", "check_against_measurements": "This method missed its check: for six elements, differences between mean shifts were 0.32 V off, where 0.25 was allowed and predicting no change gives 0.44. That supports a large change's direction, and not its size. The other quantities are unchecked. No measured shift was compared for Ba. No measured shift was compared for Ca.", "limits": "There is no silicon channel, gate metal or fixed charge, and the layer was put at the interface by hand. The potentials have no explicit long-range electrostatics. PET-MAD's energies favour large dipoles more than r²SCAN's do, so it probably exaggerates differences between layers. The slab's free faces can set its gap. The melt's height is fixed by an assumed volume for each oxide, which the added thickness mostly repeats.", "note": "This is one small glass. Its step scatters from glass to glass by 0.6 to 1.2 V, depending on the layer, so only the mean of many is a prediction. A state's shares are as the DFT code divides it among the atoms, and another division would give other shares.", "zero_of_the_shifts": "The blank only adds HfO₂ to HfO₂, which should shift nothing, yet its vacuum step lies 0.26 ± 0.05 V from that of the stack with no layer, for an unknown cause. So the zero of these shifts is unsure by about that much, and those from the blank were mostly more negative than the measured ones.", "threshold_shift_of_all_cells_V": {"mean": -1.33, "standard_error": 0.085, "cells": 128, "mean_from_the_stack_with_no_layer": -1.065}, "r2SCAN": {"vacuum_step_hafnia_less_silica_eV": -0.516, "slab_gap_eV": 3.695, "highest_filled_state_shares": {"Si": 0.02, "O": 0.94, "Hf": 0.03, "Ba": 0.01, "Ca": 0.0}, "lowest_empty_state_shares": {"Si": 0.45, "O": 0.54, "Hf": 0.0, "Ba": 0.01, "Ca": 0.0}, "threshold_shift_V": -0.876, "largest_force_left_eV_per_angstrom": 0.297, "dopants": {"Ba": {"effective_coordination_number": 6.07, "oxygen_bond_angstrom": 2.738, "share_of_its_oxygens_on_Si": 0.45, "share_of_its_oxygens_on_Hf": 0.58}, "Ca": {"effective_coordination_number": 4.34, "oxygen_bond_angstrom": 2.313, "share_of_its_oxygens_on_Si": 0.56, "share_of_its_oxygens_on_Hf": 0.44}}, "Si_O_Si_bridges": 43, "oxygens_on_one_Si": 9, "O_O_bonds": 0}, "structure_from_the_learned_potentials": {"cell_angstrom": [10.5, 10.5, 29.0], "elements": "Si O O O O O O O O O Si Si O Si O O O O O Si O O Si Si Si O O Si O O O O O Si Si Si Si O O O Si O Si O O Si O Si O O O O O O O Si Si O O Si O Si Si O O Si O O O O O Si Hf Hf O Hf Hf O O O Hf O Hf O O O O O O O O O O O Hf Hf O O O O O O O O O O O Hf O O O Hf O Hf Hf O Hf O O Hf O Hf Hf O O Hf O O Hf O O Hf Hf O Hf O O O Hf O Hf O O Hf O O Ba O O O O Ca O O Ba Ba Ba Ca Ba Ba", "tags": "0100100000001111101000011001101000111101010101101010101100100110000111101112121222122222222111221122211212211212121112121222111221112121111212211111111111111111", "positions_angstrom": [[1.001, 0.464, 6.042], [0.12, 0.993, 10.08], [0.733, 9.462, 5.416], [10.414, 1.648, 5.701], [4.542, 9.564, 9.828], [9.079, 9.995, 8.38], [3.467, 5.588, 7.255], [7.79, 6.24, 5.054], [2.524, 7.428, 5.429], [0.857, 7.606, 7.367], [3.625, 1.691, 6.506], [9.263, 5.832, 5.637], [8.819, 4.435, 13.03], [4.006, 1.935, 11.466], [4.441, 0.919, 12.611], [1.461, 7.938, 11.752], [7.954, 6.964, 12.107], [1.061, 4.887, 7.604], [1.052, 0.092, 12.445], [0.24, 6.236, 7.997], [2.949, 3.075, 6.993], [9.174, 3.035, 7.734], [0.988, 7.881, 5.765], [0.468, 9.04, 12.502], [3.93, 6.02, 9.906], [4.939, 6.402, 5.106], [7.831, 2.153, 5.676], [10.415, 3.911, 13.16], [0.248, 6.547, 9.592], [4.55, 7.909, 7.186], [2.377, 1.999, 11.214], [6.599, 3.22, 7.734], [0.977, 0.293, 7.648], [2.572, 4.368, 7.867], [7.794, 5.738, 13.231], [0.104, 10.341, 8.923], [1.334, 7.668, 10.127], [7.51, 8.885, 10.192], [10.41, 6.859, 5.045], [7.274, 9.484, 12.76], [3.802, 6.824, 6.221], [7.892, 3.462, 10.226], [9.294, 2.764, 6.11], [6.326, 5.026, 12.92], [5.089, 1.95, 5.838], [8.036, 8.56, 11.705], [3.221, 4.578, 9.392], [7.906, 3.385, 8.711], [0.898, 5.074, 12.803], [3.947, 0.714, 7.74], [4.624, 3.378, 11.95], [9.305, 6.053, 7.261], [10.42, 2.54, 12.162], [6.349, 5.993, 7.216], [2.786, 7.155, 9.705], [4.71, 4.823, 12.679], [7.565, 9.588, 8.71], [6.233, 4.165, 5.28], [0.892, 9.103, 9.576], [6.339, 5.727, 5.61], [6.504, 0.295, 8.484], [4.893, 0.372, 9.042], [0.884, 1.44, 11.459], [2.498, 0.951, 5.594], [7.126, 8.416, 7.691], [6.422, 2.822, 6.147], [9.533, 4.225, 5.385], [9.599, 9.014, 11.675], [5.329, 6.679, 9.344], [4.16, 5.921, 11.545], [4.788, 1.686, 10.044], [5.906, 7.376, 7.922], [1.761, 2.839, 19.806], [8.55, 8.341, 19.688], [9.25, 6.703, 18.782], [8.752, 7.073, 23.527], [5.312, 8.385, 19.845], [1.748, 8.327, 21.942], [3.69, 7.117, 19.968], [1.751, 0.352, 22.137], [3.501, 9.739, 22.426], [5.25, 8.327, 21.944], [9.543, 2.49, 16.095], [0.004, 5.923, 23.95], [3.501, 3.116, 23.897], [8.751, 5.6, 22.141], [0.001, 8.363, 23.899], [5.249, 3.077, 21.941], [6.997, 3.115, 23.896], [7.0, 8.366, 23.902], [3.502, 0.676, 23.951], [3.457, 0.079, 16.357], [3.477, 1.787, 20.072], [7.908, 2.021, 15.215], [3.501, 4.488, 22.426], [0.001, 9.738, 22.429], [6.769, 7.302, 19.149], [3.428, 9.637, 20.291], [0.002, 3.115, 23.895], [7.0, 0.676, 23.955], [1.751, 3.078, 21.941], [9.006, 1.904, 18.047], [10.462, 4.243, 20.161], [3.502, 5.925, 23.953], [3.439, 4.311, 20.312], [8.75, 8.327, 21.944], [5.253, 0.352, 22.137], [3.415, 0.413, 18.475], [7.909, 6.327, 14.701], [5.25, 5.602, 22.138], [4.984, 4.417, 18.194], [7.0, 9.738, 22.431], [9.497, 4.34, 17.101], [1.752, 7.072, 23.524], [5.22, 2.99, 19.684], [7.112, 4.155, 20.205], [8.52, 2.666, 19.909], [8.75, 0.351, 22.142], [3.232, 8.431, 14.54], [5.252, 1.823, 23.524], [6.975, 9.517, 20.365], [8.751, 1.824, 23.526], [5.25, 7.073, 23.527], [6.999, 5.926, 23.951], [6.118, 8.787, 15.754], [4.286, 8.618, 16.23], [4.79, 1.854, 17.954], [0.002, 0.676, 23.951], [1.752, 1.825, 23.524], [10.497, 9.238, 20.23], [4.033, 6.791, 17.079], [1.862, 8.327, 19.828], [6.999, 4.489, 22.426], [1.713, 9.561, 18.255], [0.002, 4.489, 22.425], [8.915, 9.531, 18.132], [6.848, 1.689, 19.739], [1.509, 6.715, 18.687], [0.016, 0.341, 18.397], [1.754, 5.603, 22.134], [0.052, 5.294, 18.473], [3.497, 8.366, 23.896], [8.75, 3.077, 21.942], [3.415, 5.654, 18.635], [0.403, 8.604, 14.025], [1.746, 1.632, 18.132], [4.713, 8.945, 12.24], [10.479, 0.654, 16.281], [1.921, 4.24, 18.151], [3.866, 4.956, 14.02], [0.22, 3.239, 14.625], [1.719, 10.206, 15.03], [0.008, 1.609, 20.049], [4.849, 9.404, 18.19], [3.396, 3.101, 16.114], [7.243, 2.125, 12.602], [7.031, 5.733, 17.198], [2.173, 6.559, 13.712], [6.822, 0.519, 17.31], [8.5, 8.791, 15.14]]}, "structure_after_r2SCAN": {"cell_angstrom": [10.5, 10.5, 29.0], "elements": "Si O O O O O O O O O Si Si O Si O O O O O Si O O Si Si Si O O Si O O O O O Si Si Si Si O O O Si O Si O O Si O Si O O O O O O O Si Si O O Si O Si Si O O Si O O O O O Si Hf Hf O Hf Hf O O O Hf O Hf O O O O O O O O O O O Hf Hf O O O O O O O O O O O Hf O O O Hf O Hf Hf O Hf O O Hf O Hf Hf O O Hf O O Hf O O Hf Hf O Hf O O O Hf O Hf O O Hf O O Ba O O O O Ca O O Ba Ba Ba Ca Ba Ba", "tags": "0100100000001111101000011001101000111101010101101010101100100110000111101112121222122222222111221122211212211212121112121222111221112121111212211111111111111111", "positions_angstrom": [[1.001, 0.464, 6.042], [0.066, 0.976, 10.041], [0.733, 9.462, 5.416], [10.414, 1.648, 5.701], [4.518, 9.628, 9.853], [9.079, 9.995, 8.38], [3.467, 5.588, 7.255], [7.79, 6.24, 5.054], [2.524, 7.428, 5.429], [0.857, 7.606, 7.367], [3.625, 1.691, 6.506], [9.263, 5.832, 5.637], [8.898, 4.51, 12.915], [3.994, 1.889, 11.422], [4.666, 0.897, 12.472], [1.362, 7.857, 11.77], [7.904, 6.861, 11.837], [1.061, 4.887, 7.604], [0.792, 0.052, 12.453], [0.24, 6.236, 7.997], [2.949, 3.075, 6.993], [9.174, 3.035, 7.734], [0.988, 7.881, 5.765], [0.314, 8.947, 12.466], [3.914, 6.03, 9.877], [4.939, 6.402, 5.106], [7.831, 2.153, 5.676], [10.386, 3.83, 13.154], [0.234, 6.544, 9.588], [4.55, 7.909, 7.186], [2.379, 1.744, 11.191], [6.599, 3.22, 7.734], [0.977, 0.293, 7.648], [2.572, 4.368, 7.867], [7.716, 5.677, 12.981], [0.106, 10.311, 8.912], [1.315, 7.661, 10.14], [7.401, 8.92, 10.171], [10.41, 6.859, 5.045], [7.328, 9.369, 12.745], [3.802, 6.824, 6.221], [7.915, 3.527, 10.218], [9.294, 2.764, 6.11], [6.347, 4.839, 12.578], [5.089, 1.95, 5.838], [8.019, 8.48, 11.616], [3.207, 4.576, 9.385], [7.906, 3.385, 8.711], [1.081, 4.85, 13.196], [3.947, 0.714, 7.74], [4.319, 3.38, 11.999], [9.305, 6.053, 7.261], [10.485, 2.593, 12.035], [6.349, 5.993, 7.216], [2.766, 7.159, 9.692], [4.712, 4.823, 12.594], [7.565, 9.588, 8.71], [6.233, 4.165, 5.28], [0.946, 9.103, 9.554], [6.339, 5.727, 5.61], [6.504, 0.295, 8.484], [4.897, 0.403, 9.037], [0.834, 1.362, 11.423], [2.498, 0.951, 5.594], [7.126, 8.416, 7.691], [6.422, 2.822, 6.147], [9.533, 4.225, 5.385], [9.577, 8.887, 11.432], [5.316, 6.688, 9.327], [4.157, 5.926, 11.492], [4.795, 1.774, 9.983], [5.906, 7.376, 7.922], [0.779, 3.124, 19.243], [7.534, 8.548, 19.149], [8.263, 7.044, 18.014], [7.753, 7.371, 22.957], [4.363, 8.642, 19.307], [0.749, 8.625, 21.373], [2.727, 7.404, 19.29], [0.752, 0.65, 21.568], [2.502, 10.037, 21.857], [4.252, 8.625, 21.375], [8.756, 2.663, 15.744], [-0.995, 6.221, 23.381], [2.502, 3.414, 23.328], [7.752, 5.898, 21.571], [-0.998, 8.661, 23.33], [4.25, 3.374, 21.372], [5.998, 3.413, 23.327], [6.001, 8.663, 23.332], [2.503, 0.974, 23.381], [2.711, 0.391, 15.851], [2.501, 2.097, 19.523], [7.184, 2.336, 14.749], [2.502, 4.786, 21.856], [-0.998, 10.036, 21.859], [5.781, 7.528, 18.592], [2.456, 9.922, 19.723], [-0.997, 3.412, 23.326], [6.001, 0.974, 23.386], [0.752, 3.376, 21.372], [8.068, 2.093, 17.579], [9.436, 4.57, 19.605], [2.503, 6.223, 23.384], [2.427, 4.63, 19.725], [7.751, 8.625, 21.375], [4.254, 0.649, 21.567], [2.493, 0.71, 17.959], [7.577, 6.341, 14.408], [4.251, 5.9, 21.568], [3.985, 4.716, 17.612], [6.002, 10.036, 21.861], [8.531, 4.512, 16.62], [0.754, 7.37, 22.955], [4.253, 3.309, 19.126], [6.116, 4.469, 19.629], [7.54, 2.987, 19.365], [7.751, 0.649, 21.572], [2.72, 8.789, 13.987], [4.253, 2.121, 22.955], [6.0, 9.777, 19.807], [7.752, 2.121, 22.956], [4.251, 7.371, 22.957], [6.0, 6.224, 23.381], [5.411, 8.813, 15.32], [3.551, 8.9, 15.751], [3.871, 2.142, 17.445], [-0.997, 0.973, 23.382], [0.753, 2.122, 22.955], [9.54, 9.523, 19.645], [2.872, 7.022, 16.295], [0.92, 8.594, 19.25], [6.0, 4.786, 21.856], [0.788, 9.796, 17.644], [-0.997, 4.786, 21.856], [7.864, 9.814, 17.692], [5.882, 2.002, 19.191], [0.506, 6.988, 18.142], [-0.97, 0.538, 18.008], [0.755, 5.9, 21.565], [-0.946, 5.582, 17.91], [2.498, 8.664, 23.327], [7.751, 3.375, 21.373], [2.394, 5.906, 18.007], [-0.056, 8.545, 13.954], [0.754, 1.846, 17.613], [4.713, 8.875, 12.243], [9.417, 0.684, 15.907], [0.901, 4.503, 17.571], [4.064, 5.157, 14.008], [-0.083, 2.985, 14.56], [0.796, 10.445, 14.954], [-0.952, 1.917, 19.569], [3.958, 9.696, 17.677], [2.599, 3.279, 15.449], [7.11, 1.965, 12.278], [6.001, 5.928, 16.494], [2.142, 6.613, 13.899], [5.909, 0.819, 16.707], [8.071, 8.723, 15.212]]}, "run_times": ["melt and quench of 2 cells with the learned potential PET-MAD, 64 runs (160 atoms): 2,040 to 4,809 s each on 4 vCPUs (AMD EPYC, Intel Xeon).", "r²SCAN relaxation, 128 runs (160 atoms): 93 to 1,182 s each on 16 vCPUs (AMD EPYC, Intel Xeon).", "HSE06 single point, 4 runs (160 atoms): 399 to 710 s each on 16 vCPUs (AMD EPYC, Intel Xeon)."]}